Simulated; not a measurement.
{"material": "amorphous Ge₄₃Se₅₇", "family": "selector and phase-change alloys", "design": {"base": "Ge", "second": "Se", "second_percent": 57, "third": null, "third_percent": 0, "fourth": null, "fourth_percent": 0}, "nominal_atomic_percent": {"Ge": 43.0, "Se": 57.0}, "method": "One cell of this glass, which learned potentials quenched from the melt and DFT then relaxed. One cell's values scatter about the glass's. The melts were cooled under a load, which was chosen to bring six trial glasses near their measured densities. So fast a quench leaves more disorder than a real glass has, and the composition may really crystallise or unmix. VASP then calculated the cells in r²SCAN+rVV10 at one k-point, without spin. A learned potential proposes how the ions follow a strain or a field, and directions in which it slides are pinned. That can leave one cell's modulus a fifth too high. The moduli are Voigt's averages, an upper bound. Neighbours are counted within 0.4 Å of the sum of their covalent radii but not across four-membered rings, and their means are over the atoms. The mean bond length averages each kind of bond's median. The formation energy is from the elements' crystals and molecules, with no correction. The electrons' responses are plain r²SCAN's. The spectrum is of independent electrons on a finer mesh, with the empty bands raised by HSE06's shift. Tauc's line is fitted where α is 100,000 to 400,000 per cm. The index is at 1550 nm, from that spectrum alone. The index leaves out the defects' absorption, below the Tauc gap or under 0.25 eV in r²SCAN. A nearly gapless cell's index can be a fifth from the others'.", "check_against_measurements": {"summary": "Against measurements on chalcogenide films and glasses, this method's mean error, and its root-mean-square error in a change, were: density 3% low and 4% (32 cases, and 1 with no value); Young's modulus 14% low and 20% (32 cases); index 7% high and 11% (18 cases); dielectric constant κ 4% high and 24% (8 cases, and 2 with no value); Tauc gap 22% low and 29% (27 cases). Over amorphous materials of all sorts, they were 1% high and 2% for 50 bond lengths, and 1% high and 13% for 53 coordination numbers. Between like materials the Tauc gap did no better than predicting no change. There were too few cases to judge dielectric constant κ. No formation energy or thermal conductivity was compared.", "properties": {"density": {"bar": "met", "least_change_taken_as_resolved": "10%"}, "Young's modulus": {"bar": "missed, with an error in a change of 20%, against a bar of 13% and 44% for predicting no change", "least_change_taken_as_resolved": "22%"}, "refractive index": {"bar": "missed, with an error in a change of 11%, against a bar of 3.5% and 22% for predicting no change", "least_change_taken_as_resolved": "13%"}, "mean bond length": {"bar": "missed, with an error in a change of 2.7% among films, against a bar of 2% and 22% for predicting no change", "least_change_taken_as_resolved": "4%"}, "mean coordination number": {"bar": "missed, with an error in a change of 13% (15% among films), against a bar of 10% and 69% for predicting no change", "least_change_taken_as_resolved": "17%"}}, "failed": {"Tauc gap, between like materials": "an error in a change of 29%, against a bar of 9% and 24% for predicting no change"}}, "atoms_in_the_cell": {"Ge": 43, "Se": 57}, "density_g_per_cm3": 4.522, "youngs_modulus_gpa": 20.54, "mean_coordination": 2.82, "mean_bond_length_angstrom": 2.468, "formation_energy_ev_per_atom": -0.163, "bulk_modulus_gpa": 16.715, "shear_modulus_gpa": 7.929, "failures": [], "structure_from_the_learned_potential": {"cubic_cell_side_angstrom": 14.009, "positions_angstrom": {"Ge": [[2.135, 10.703, 4.729], [11.59, 2.697, 10.793], [7.863, 3.786, 11.048], [8.933, 1.356, 4.581], [13.205, 6.357, 7.312], [6.513, 12.062, 8.154], [2.149, 1.793, 2.353], [6.614, 7.119, 11.111], [4.187, 4.051, 12.739], [7.302, 5.972, 3.79], [8.808, 10.032, 12.976], [1.858, 9.459, 11.038], [1.612, 6.972, 8.117], [3.445, 13.462, 8.218], [11.012, 11.567, 5.099], [7.837, 13.121, 12.193], [12.834, 9.535, 3.577], [3.875, 9.493, 7.809], [3.649, 12.741, 2.908], [0.308, 12.191, 9.46], [0.044, 3.435, 8.402], [7.532, 2.924, 2.454], [6.49, 13.897, 6.567], [10.796, 0.03, 5.774], [0.523, 10.205, 0.256], [12.079, 1.298, 2.876], [0.951, 4.298, 0.158], [2.952, 4.849, 5.228], [6.158, 8.748, 1.446], [13.716, 6.968, 12.664], [13.874, 4.146, 4.423], [6.28, 11.436, 0.81], [12.218, 10.106, 11.634], [9.297, 0.196, 8.966], [8.938, 11.241, 2.055], [7.264, 5.354, 0.106], [7.106, 5.376, 8.032], [13.266, 2.513, 13.717], [10.092, 6.456, 9.641], [1.649, 2.861, 10.555], [10.189, 7.911, 5.407], [4.563, 0.592, 0.233], [0.71, 12.647, 13.139]], "Se": [[2.978, 3.968, 1.334], [1.054, 6.119, 4.205], [12.627, 12.446, 11.684], [1.941, 8.457, 13.191], [13.83, 1.448, 11.645], [11.484, 0.207, 8.071], [11.662, 7.473, 3.591], [8.704, 11.89, 8.963], [9.241, 4.238, 8.878], [4.547, 0.992, 2.836], [9.742, 12.089, 13.69], [10.034, 9.362, 11.027], [13.744, 6.144, 0.932], [4.616, 11.096, 4.202], [8.908, 5.896, 5.554], [7.741, 1.546, 7.738], [7.91, 7.581, 8.942], [13.721, 9.082, 10.02], [3.634, 1.937, 11.586], [11.213, 7.794, 7.601], [8.711, 5.998, 12.297], [1.648, 5.039, 12.018], [9.587, 1.01, 11.158], [6.103, 9.926, 7.234], [8.786, 8.817, 1.051], [6.603, 3.115, 13.916], [3.858, 12.043, 0.563], [6.972, 13.969, 0.373], [1.453, 12.874, 3.596], [6.548, 10.535, 12.449], [11.588, 11.405, 2.686], [13.2, 0.482, 0.956], [8.788, 5.269, 1.977], [13.034, 5.403, 9.564], [3.091, 7.903, 6.296], [12.961, 0.544, 4.926], [12.333, 3.659, 2.656], [5.399, 6.734, 0.243], [1.69, 2.608, 4.782], [5.683, 4.932, 10.29], [7.437, 13.406, 4.495], [2.167, 11.797, 11.211], [1.409, 0.434, 8.787], [12.421, 4.239, 6.306], [12.365, 9.17, 13.818], [13.063, 10.428, 5.76], [6.307, 8.074, 3.788], [0.919, 9.251, 2.457], [11.257, 3.582, 13.111], [2.42, 11.374, 7.473], [5.091, 12.882, 9.852], [4.284, 0.744, 6.434], [9.111, 10.021, 5.219], [2.227, 4.623, 7.697], [5.922, 4.101, 3.944], [9.928, 0.542, 2.429], [3.832, 8.6, 10.039]]}}, "structure_relaxed_by_dft": {"cubic_cell_side_angstrom": 14.095, "positions_angstrom": {"Ge": [[2.459, 10.79, 4.864], [11.532, 2.499, 10.874], [7.671, 3.861, 11.189], [9.195, 1.586, 4.467], [13.313, 6.534, 7.564], [6.7, 12.212, 7.937], [1.889, 1.759, 2.581], [6.526, 7.301, 11.113], [4.093, 4.228, 13.161], [7.324, 5.991, 3.922], [8.784, 10.132, 13.304], [2.083, 9.186, 10.803], [1.618, 7.098, 8.544], [3.574, 13.624, 8.183], [11.175, 11.623, 5.145], [7.675, 12.86, 12.02], [12.964, 9.576, 3.538], [4.139, 9.691, 8.026], [3.585, 12.686, 2.693], [14.05, 12.059, 9.808], [14.055, 3.507, 8.521], [7.637, 3.011, 2.538], [6.631, 0.014, 6.408], [10.927, 0.074, 5.764], [0.532, 10.05, 0.139], [12.391, 1.361, 2.871], [0.774, 4.306, 0.038], [3.105, 4.979, 5.554], [6.303, 8.879, 1.637], [14.082, 7.039, 12.505], [0.084, 4.232, 4.605], [6.187, 11.604, 0.888], [12.043, 10.172, 11.793], [9.408, 0.239, 8.887], [8.997, 11.338, 2.26], [7.282, 5.448, 0.21], [7.053, 5.383, 8.164], [13.405, 2.38, 13.642], [10.043, 6.64, 9.659], [1.886, 2.573, 10.488], [10.282, 7.923, 5.401], [3.769, 14.067, 13.51], [0.804, 12.446, 13.219]], "Se": [[2.722, 3.893, 1.354], [1.242, 6.236, 4.404], [12.603, 12.488, 12.007], [2.109, 8.456, 13.22], [14.036, 1.302, 11.616], [11.624, 0.35, 8.059], [11.793, 7.486, 3.622], [8.931, 12.011, 8.647], [9.219, 4.301, 9.141], [4.183, 0.835, 1.968], [9.532, 12.299, 13.9], [9.8, 9.5, 11.288], [13.549, 6.129, 0.64], [4.847, 11.519, 4.28], [8.962, 5.943, 5.668], [7.898, 1.631, 7.639], [7.82, 7.665, 8.934], [13.302, 9.526, 9.958], [3.953, 2.04, 11.903], [11.221, 7.953, 7.613], [8.684, 5.917, 12.452], [1.725, 5.008, 12.059], [9.539, 0.912, 11.147], [6.207, 10.11, 6.974], [8.924, 8.908, 1.259], [6.613, 3.198, 0.149], [3.728, 11.351, 0.708], [6.306, 13.97, 13.739], [1.486, 12.81, 3.684], [6.5, 10.438, 12.758], [11.702, 11.479, 2.705], [13.612, 0.478, 1.015], [8.823, 5.381, 2.093], [12.941, 5.397, 9.704], [3.18, 7.935, 6.793], [13.138, 0.607, 4.98], [12.728, 3.734, 2.752], [5.446, 6.89, 0.393], [1.889, 2.738, 5.089], [5.563, 5.107, 10.313], [7.51, 13.88, 4.244], [2.08, 11.716, 11.224], [1.632, 0.566, 8.826], [12.648, 4.346, 6.462], [12.424, 9.048, 13.848], [13.223, 10.44, 5.751], [6.324, 8.096, 3.963], [0.897, 9.175, 2.379], [11.23, 3.182, 13.251], [2.545, 11.483, 7.549], [5.318, 13.025, 9.713], [4.4, 0.802, 6.357], [9.241, 10.067, 5.168], [2.172, 4.76, 7.998], [5.937, 4.108, 4.011], [10.213, 0.705, 2.344], [4.613, 9.251, 10.285]]}}, "run_times": ["melt and quench on a learned NEP in LAMMPS, and an anneal on PET-MAD-S 1.6, 6 runs (100 atoms): 814 to 898 s each on 4 vCPUs (Intel Xeon).", "r²SCAN+rVV10 relaxation in VASP, 6 runs (100 atoms): 328 to 1,260 s each on 16 vCPUs (AMD EPYC, Intel Xeon).", "r²SCAN response to a field in VASP, 4 runs (100 atoms): 1,115 to 2,307 s each on 16 vCPUs (AMD EPYC, Intel Xeon).", "r²SCAN+rVV10 force constants in VASP, 4 runs (100 atoms): 398 to 4,824 s each on 16 vCPUs (AMD EPYC, Intel Xeon).", "r²SCAN+rVV10 elastic constants in VASP, 6 runs (100 atoms): 654 to 1,059 s each on 16 vCPUs (AMD EPYC, Intel Xeon).", "HSE06 levels in VASP, 4 runs (100 atoms): 117 to 226 s each on 16 vCPUs (AMD EPYC, Intel Xeon).", "r²SCAN optical spectrum in VASP, 4 runs (100 atoms): 336 to 565 s each on 16 vCPUs (AMD EPYC, Intel Xeon)."]}